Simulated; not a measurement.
{"formula": "NaBa2LaF8", "space_group": "I-4m2", "property": "refractive index and optical absorption", "method": {"name": "r²SCAN by independent particles, moved to HSE06's gap, without excitons, local fields, phonons or spin–orbit coupling", "program": "dft", "known_error": "In our tests on 54 crystals with direct gaps over 1.2 eV, it missed the refractive index measured below the gap by 3% on average, while Abbe numbers were about a quarter too high, and absorption near the edge was often only half the measured."}, "notes": ["r²SCAN misplaces the f levels of La, so the transitions from or to them are unreliable.", "The onsets rest on HSE06's gap, which is too narrow in such halides, and leave out excitons, which lower a real edge and so take back part of that error. In our tests on five, that gap lay from 1.5 eV under the measured edge of absorption to 0.3 above it.", "Coordinates of k are in the reciprocal axes of the conventional cell.", "The remaining notes are on the crystal's structure and ground state.", "The gap of a halide in r²SCAN is typically 25 to 35% too narrow, by our tests."], "caution": "Some of these results are doubtful; see the notes after them.", "structure": {"cell": {"a": 5.976, "c": 11.861}, "sites": [["Na", "2a", 0, 0, 0], ["Ba", "2b", 0, 0, 0.5], ["Ba", "2c", 0, 0.5, 0.25], ["La", "2d", 0, 0.5, 0.75], ["F", "16j", 0.2315, 0.2609, 0.8698]], "relaxed_in": "r²SCAN", "starting_structure": "a calculated one from the Alexandria database"}, "values": {"refractive_index_at_long_wavelengths": 1.49, "electronic_permittivity": 2.22, "refractive_index_at_589_nm": 1.5, "birefringence_at_long_wavelengths": 0.002, "birefringence_at_589_nm": 0.003, "abbe_number": 89, "onset_of_direct_absorption_at_1_per_μm_eV": 8.96, "onset_above_band_gap_eV": 0.18, "onset_of_direct_absorption_at_10_per_μm_eV": 9.08, "direct_absorption_at_589_nm_per_μm": 0, "efficiency_of_an_ideal_solar_cell_0.5_μm_thick_by_direct_absorption_percent": 0.0}, "ground_state": {"method": "r²SCAN", "program": "dft", "energy_above_hull_meV_per_atom": 44, "magnetic_order": "none"}, "notes_on_the_results": {"notes": ["Every transition is moved up by 1.44 eV, which makes the least direct gap 8.85 eV, as in HSE06. The band gap in HSE06 is 8.79 eV, and without phonons nothing is absorbed between the two.", "The transition across r²SCAN's least direct gap, at the zone-boundary point k = (0.5, 0, 0.5), is weak: its Kane energy 2|p|²/m is 0.01 eV, as a mean over polarisations (0.02 across c and 0.00 along c). The first transition at that point whose mean Kane energy is 1 eV or more lies 2.13 eV higher.", "Up to 16 eV, the mean ε₂, smoothed by 0.1 eV, has peaks of 3.8 at 12.4 eV and 1.9 at 14.3 eV.", "Spin–orbit coupling, which is left out, narrows the band gap by 0.06 eV, and may move the onsets by as much."]}, "run_times": {"this_property": ["HSE06 single point with band energies (12 atoms, 32 k-points, bands at 3 k-points): 31 s on 16 vCPUs (Intel Xeon).", "r²SCAN single point with independent-particle optics (12 atoms, 75 k-points, 119 bands, k·p interpolation between the k-points): 80 s on 4 vCPUs (Intel Xeon).", "r²SCAN single point with independent-particle optics (12 atoms, 75 k-points, 1 k-point for the optics, 54 empty bands): 26 s on 4 vCPUs (Intel Xeon).", "Together these used 15 vCPU-minutes."]}}